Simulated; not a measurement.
{"formula": "SrCaPd", "space_group": "P2_1/c", "property": "electric field gradients and quadrupole couplings", "method": {"name": "r²SCAN", "program": "our DFT code", "known_error": "In our tests on 74 crystals, 83 quadrupole couplings of various elements lay typically 10% from the measured ones, and within 25% four times in five, though small ones can be far off."}, "notes": ["The gradients are for atoms at rest. Vzz is the tensor's principal value of largest size. A coupling is the size of eQVzz/h, for the isotope's tabulated quadrupole moment Q (Stone, IAEA, INDC(NDS)-0833, 2021).", "The gradient at Pd is what is left of large parts that cancel. In our repeats of gradients over 0.3 × 10²¹ V/m² that passed our other checks, our DFT code's and VASP's sizes differed by over a quarter at 3 of 36 sites of Pd and 12 of 55 of Pt."], "caution": "Some of these results are doubtful; see the notes after them.", "values": {"sites": {"Sr": {"Vzz_1e21_V_per_m2": -6.0, "asymmetry": 0.47, "isotope": "87Sr", "quadrupole_coupling_size_MHz": 44.2, "highest_NQR_line_MHz": 7.24}, "Ca": {"Vzz_1e21_V_per_m2": 2.54, "asymmetry": 0.42, "Vzz_axis": "at 83° to its shortest bond (to Pd)", "isotope": "43Ca", "quadrupole_coupling_size_MHz": 2.5, "highest_NQR_line_MHz": 0.527}, "Pd": {"Vzz_1e21_V_per_m2": 6.76, "asymmetry": 0.63, "isotope": "105Pd", "quadrupole_coupling_size_MHz": 108, "highest_NQR_line_MHz": 30.4}}}, "structure": {"cell": {"a": 7.544, "b": 6.649, "c": 8.019, "beta": 108.66}, "sites": [["Sr", "4e", 0.1228, 0.1445, 0.3492], ["Ca", "4e", 0.419, 0.6623, 0.31], ["Pd", "4e", 0.1835, 0.5765, 0.5284]], "relaxed_in": "r²SCAN", "starting_structure": "a calculated one from the Alexandria database"}, "ground_state": {"method": "r²SCAN", "program": "our DFT code", "energy_above_hull_meV_per_atom": 25, "magnetic_order": "none"}, "notes_on_the_results": {"notes": ["At Sr and Pd, a coarser mesh of k-points may change the gradient by up to a quarter, or by 0.04 × 10²¹ V/m² where it is small.", "The remaining notes are on the crystal's structure and ground state.", "Learned potentials relaxed some other structures of this formula and put them higher, and DFT didn't calculate them, so one may still be lower."]}, "run_times": {"this_property": ["Our DFT code, r²SCAN single point with electric field gradients, 2 runs (12 atoms): 13 s (240 k-points) and 23 s (490 k-points) on 16 vCPUs (AMD EPYC)."]}}